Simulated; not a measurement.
{"formula": "HfZr2Al", "space_group": "P4/mmm", "property": "relaxed structure and formation energy", "method": {"name": "r²SCAN", "program": "dft", "known_error": "On alloys and other crystals with few anions or none in our tests, it missed measured formation enthalpies by 0.05 eV per atom and volumes by 1.5% on average. Its competing phases and elements may have used any of our builds. Put on one zero, their energies agreed within 0.13 meV per atom in nine of ten, but about one magnetic run in fifty ended in another state."}, "notes": ["A learned potential took the relaxation's first steps, and DFT finished it. No distortion of lower symmetry was looked for, except any that an order of spins or orbitals brings, so the crystal may be unstable against one.", "The values with spin–orbit coupling rest on a further run, with no atom moved. All the others leave it out.", "The hull is built from a list of measured and predicted phases of these elements, in the same method. Most of those were relaxed by a learned potential and then loosely by DFT, which in a few left the potential's cell as it was.", "In our tests the cohesive energies of 22 transition metals missed by 0.4 eV per atom on average, and a compound carries its elements' errors in proportion.", "The states at the Fermi level are averaged over about 0.1 eV.", "The formation energy is relative to hcp Hf, ω-Zr (lower in r²SCAN than its usual form) and fcc Al.", "Our list of phases has no other structure of this formula, so none was compared."], "values": {"formation_energy_eV_per_atom": -0.283, "energy_above_hull_meV_per_atom": 23, "cohesive_energy_eV_per_atom": 5.62, "band_gap_eV": 0.0, "states_at_fermi_level_per_eV_per_atom": 0.72, "unenhanced_sommerfeld_coefficient_mJ_per_K2_per_mol_of_atoms": 1.7, "density_g_per_cm3": 7.78, "volume_Å3_per_atom": 20.7, "magnetic_order": "none", "formation_energy_with_spin_orbit_eV_per_atom": -0.283, "band_gap_with_spin_orbit_eV": 0.0, "states_at_fermi_level_with_spin_orbit_per_eV_per_atom": 0.76, "dimensions_of_bonding": 3, "is_polar": false, "nearest_neighbours_Å": {"Hf–Zr": 3.08, "Zr–Al": 3.08}, "neighbours": {"Hf": "8 Zr at 3.08 Å and 4 Al at 3.08 Å [cuboctahedron]", "Zr": "4 Hf at 3.08 Å, 4 Al at 3.08 Å and 4 Zr at 3.08 Å [cuboctahedron]", "Al": "8 Zr at 3.08 Å and 4 Hf at 3.08 Å [cuboctahedron]"}, "lowest_mixture_of_other_formulas": [{"formula": "Zr4Al3", "space_group": "P6/mmm", "share_of_atoms": 0.583, "formation_energy_eV_per_atom": -0.512, "structure_is_from": "the Materials Project"}, {"formula": "HfZr2", "space_group": "P6/mmm", "share_of_atoms": 0.25, "formation_energy_eV_per_atom": -0.03, "structure_is_from": "OQMD"}, {"formula": "Hf", "share_of_atoms": 0.167}], "energy_above_that_mixture_meV_per_atom": 23}, "structure": {"cell": {"a": 4.359, "c": 4.357}, "sites": [["Hf", "1a", 0, 0, 0], ["Zr", "2e", 0, 0.5, 0.5], ["Al", "1c", 0.5, 0.5, 0]], "relaxed_in": "r²SCAN", "before_relaxation": {"source": "a calculated one from the Alexandria database", "space_group": "P4/mmm", "cell": {"a": 4.375, "c": 4.355}, "sites": [["Hf", "1a", 0, 0, 0], ["Zr", "2e", 0, 0.5, 0.5], ["Al", "1c", 0.5, 0.5, 0]]}}, "notes_on_the_results": {"notes": ["The relaxed crystal is itself among the listed phases, one from Alexandria.", "No lower state came from starting with parallel or opposed spins."]}, "run_times": {"relaxation_and_ground_state": ["The learned potential PET-MAD, first guess at the structure, which DFT may not use (4 atoms): 16 s on 4 vCPUs (AMD EPYC).", "r²SCAN single point, 12 runs: from 5 s (4 atoms, 108 k-points, spin-polarised) to 15 s (8 atoms, 180 k-points, spin-polarised, light settings) on 4 vCPUs (AMD EPYC), summing to 1.7 min.", "r²SCAN relaxation (4 atoms, 432 k-points, 4 steps): 8 s on 4 vCPUs (AMD EPYC).", "r²SCAN relaxation (4 atoms, 2,592 k-points, 4 steps): 11 s on 16 vCPUs (AMD EPYC).", "r²SCAN single point with band energies (4 atoms, 588 k-points, bands at 249 k-points): 9 s on 4 vCPUs (AMD EPYC).", "r²SCAN single point with density of states (4 atoms, 13×13×13 k-mesh): 14 s on 4 vCPUs (AMD EPYC).", "r²SCAN+SOC single point with density of states (4 atoms, 13×13×13 k-mesh): 13 s on 16 vCPUs (AMD EPYC).", "Together these used 16 vCPU-minutes."]}}